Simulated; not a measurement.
{"formula": "CaMg2Bi2", "space_group": "P-3m1", "property": "point defect", "of": {"defect": "Ca on Mg's site"}, "method": {"name": "r²SCAN+rVV10 supercell at one k-point, searched from several starting structures in PBEsol, corrected for its size, and set against HSE06's band edges", "program": "VASP 6.6.1, with our DFT code for the band edges and the permittivity, and pydefect 0.10.1 for the correction", "known_error": "This sort of defect wasn't checked systematically, but donors' levels deeper than 0.1 eV were 0.4 eV from measured ones on average, and anion vacancies' 0.6 eV; formation energies were 0.5 eV off for Schottky and Frenkel pairs, nearly all in halides, and a like calculation of neutral oxygen vacancies was 0.8 eV off."}, "notes": ["Charges from +2 to −2 were calculated, in a supercell of 50 atoms whose images lie 11.2 Å apart. There, at one mean-value k-point, away from Γ, VASP relaxed 13 defect structures with PBEsol, and then, with r²SCAN+rVV10, the best at each charge that the defect held. A relaxation stops, often at its first step in the second functional, once it is predicted to gain under 4 meV more in the first or 8 meV in the second, and that gain is counted. One that runs out of steps may have up to 50 meV left. The size correction (after Kumagai and Oba) uses a static permittivity of 16.1 to 18.0 by axis.", "An electron that might trap itself beside it wasn't sought. Only the nearest neighbours are listed, so longer bonds may be left out.", "The remaining notes are on the crystal's structure and ground state.", "The ground state's two gaps alone don't show whether spin–orbit coupling has inverted the bands.", "Without spin–orbit coupling, the gap in r²SCAN+rVV10 of a compound of Pb, Bi or Po can be far wider than the real one, as it is in PbTe and Bi₂Te₃.", "With spin–orbit coupling a gap in r²SCAN+rVV10 is usually too narrow, unless the bands are inverted, so it needn't be nearer the real one than the gap without."], "structure": {"cell": {"a": 4.735, "c": 7.652}, "sites": [["Ca", "1a", 0, 0, 0], ["Mg", "2d", "1/3", "2/3", 0.3715], ["Bi", "2d", "1/3", "2/3", 0.7591]], "relaxed_in": "r²SCAN+rVV10", "starting_structure": "a measured one from the Crystallography Open Database"}, "values": {"host_band_gap_eV": 1.12, "stable_charges": [0], "transition_levels": [], "formation_energy_with_fermi_level_at_valence_band_top_eV": {"0": 0.43}, "formation_energy_with_fermi_level_in_mid_gap_eV": 0.43, "growth_for_these_energies": {"favours_the_defect": "most", "chemical_potentials_from_elements_at_0_K_eV": {"Ca": -1.0, "Mg": 0.0}, "in_equilibrium_with": ["solid Ca₂MgBi₂ from OQMD"]}, "opposite_growth": {"chemical_potentials_from_elements_at_0_K_eV": {"Ca": -1.94, "Mg": 0.0}, "in_equilibrium_with": ["solid Mg₃Bi₂ from the Materials Project"], "adds_to_formation_energy_eV": 0.93}}, "ground_state": {"method": "r²SCAN+rVV10", "program": "our DFT code", "energy_above_hull_meV_per_atom": 0, "magnetic_order": "none"}, "notes_on_the_results": {"notes": ["Aligned by the mean electrostatic potential, HSE06's valence-band top lies 0.13 eV below r²SCAN+rVV10's, and its conduction-band bottom 0.01 eV below r²SCAN+rVV10's, whose gap is 1.00 eV with the supercell's settings. These values leave out spin–orbit coupling, which narrows the ground state's gap by 0.58 eV. Unless it is said below, a deep level stays put while those edges move, so its depth changes by that edge's shift.", "The defect is neutral at every Fermi level, with no level in the gap.", "At a charge of 0, it has 4 Bi at 3.02 to 3.07 Å and 3 Mg at 3.44 Å, where Mg had 4 Bi at 2.91 to 2.97 Å and 3 Mg at 3.37 Å."]}, "run_times": {"this_property": ["Our DFT code, r²SCAN single point, 2 runs (5 atoms): 6 s (75 k-points) and 9 s (288 k-points) on 4 vCPUs (Intel Xeon).", "Our DFT code, r²SCAN single point with band energies, 3 runs (5 atoms): from 6 s (75 k-points, bands at 25 k-points) to 10 s (75 k-points, bands at 68 k-points) on 4 vCPUs, summing to 22 s.", "Our DFT code, HSE06 single point (5 atoms, 144 k-points): 21 s on 16 vCPUs (AMD EPYC).", "Our DFT code, r²SCAN DFPT Γ-point phonons, permittivity and Born charges with their ground state (5 atoms, 196 k-points, further k-points of its own for the field's response): 39 s on 16 vCPUs (AMD EPYC).", "pydefect, finite-size charge corrections, 12 runs: 2 to 4 s each on 4 vCPUs (Intel Xeon), summing to 36 s.", "Its runs, timed or not, include those on the perfect crystal, and any on an element, but not those behind its hull of competing phases."]}}